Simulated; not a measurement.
{"formula": "KPaTe2Cl", "space_group": "P2_1/m", "property": "magnetic ground state among collinear orders", "method": {"name": "r²SCAN+rVV10", "program": "dft", "known_error": "On compounds of Ce, Yb and the actinides in our tests, it told rightly whether a magnet has a net moment or is an antiferromagnet in 29 of 41, and gave moments to 30 of 43 that have no magnetic order. Its competing phases and elements may have used any of our builds. Put on one zero, their energies agreed within 0.13 meV per atom in nine of ten, but about one magnetic run in fifty ended in another state."}, "notes": ["The moments are spins alone, and a site's is that within a sphere whose radius is about 0.4 of its atom's shortest bond.", "The values with spin–orbit coupling rest on a further run, with no atom moved and the spins started along c. All the others leave it out.", "Few compounds of Pa have been made, so a missing competing phase is likelier than usual.", "A partly filled 5f shell has several states in r²SCAN, and a calculation can end in one that is up to 0.1 eV per atom above the lowest, with another gap and another ranking of the magnetic orders.", "The moments on protactinium are the spins alone, without the orbital moment, which opposes the spin and is usually as large or larger. The real moments on protactinium, and their order, may be quite different, or they may vanish.", "The fillings of the 5f orbitals in these states weren't compared, so some of the difference between them may not be a coupling of the spins.", "r²SCAN puts the filled 5f levels of protactinium too high and the empty ones too low, so the real gap may be much wider than r²SCAN's.", "With spin–orbit coupling a gap in r²SCAN+rVV10 is usually too narrow, so it needn't be nearer the real one than the gap without."], "caution": "Some of these results are doubtful; see the notes after them.", "values": {"magnetic_order": "antiferromagnetic", "kind_of_order_is_decided_in_this_method": true, "net_moment_μB_per_formula_unit": 0.0, "site_moments_μB": {"Pa": [0.96, -0.96]}, "with_spin_orbit": {"sizes_of_spin_moments_μB": {"Pa": 0.88}}, "without_it_on_the_same_k_points": {"sizes_of_spin_moments_μB": {"Pa": 0.96}}, "list_of_orders": [{"order": "the ground state's order (spins opposed in all of the Pa–Pa pairs at 4.46 Å, half at 4.60 Å, half at 7.65 Å and half at 7.84 Å)", "energy_meV_per_magnetic_atom": -143}, {"order": "spins opposed in none of the Pa–Pa pairs at 4.46 Å, all at 4.60 Å, none at 7.65 Å and none at 7.84 Å", "energy_meV_per_magnetic_atom": -2.5}, {"order": "parallel spins", "energy_meV_per_magnetic_atom": 0}, {"order": "spins opposed in none of the Pa–Pa pairs at 4.46 Å, none at 4.60 Å, none at 7.65 Å and all at 7.84 Å", "energy_meV_per_magnetic_atom": 0.1}]}, "structure": {"cell": {"a": 8.971, "b": 4.464, "c": 9.598, "beta": 104.82}, "sites": [["K", "2e", 0.2234, 0.25, 0.3133], ["Pa", "2e", 0.3276, 0.25, 0.8182], ["Te", "2e", 0.6386, 0.25, 0.3857], ["Te", "2e", 0.6874, 0.25, 0.9559], ["Cl", "2e", 0.0249, 0.25, 0.7306]], "relaxed_in": "r²SCAN+rVV10", "starting_structure": "a calculated one from the Alexandria database"}, "ground_state": {"method": "r²SCAN+rVV10", "program": "dft", "energy_above_hull_meV_per_atom": 38}, "notes_on_the_results": {"notes": ["By their coarse meshes of k-points, the list's energies can be several meV off.", "Spins are opposed in all of the Pa–Pa pairs at 4.46 Å and in half at 4.60 Å. The spins form alternating (210) layers, 3.1 Å apart.", "This is the lowest state found from 16 collinear starts. The list's distances and energies, per Pa, are from rougher runs with fewer k-points, on one structure close to the final one. With the two compared states relaxed and with the full k-points, this state lies 125 meV per Pa below parallel spins. The list leaves out further states, from +0.3 up. In the list, the states at 0 and +0.1 are metals."]}}